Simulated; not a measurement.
{"material": "amorphous Al₁O₁.₀₉N₀.₂₇ on 4H-SiC", "family": "amorphous insulators on GaN and silicon carbide", "design": {"channel": "4H-SiC", "host": "Al", "guest": "Al", "share": 0.4, "nitrogen": 0.2}, "what": "one periodic stack of amorphous Al₁O₁.₀₉N₀.₂₇ and 4H-SiC(0001), with two interfaces", "formula": "Al50C120H24N16O63Si120", "method": "Quenched from the melt with the learned potential PET-MAD, and partly relaxed in r²SCAN with the channel's inner planes held. The barriers use this stack's line-up, HSE06 edges for the channel, and dielectric-dependent PBE0 edges for the vibrating glass. The channel is two mirrored halves, whose backs are capped with hydrogen and face each other across a gap.", "check_against_measurements": {"summary": "Barriers for holes were compared with 18 photoemission values from three groups, mostly of simple oxides on GaN. A change of insulator within one group's values was 0.63 eV off, against 1.03 eV for predicting no change, but among the metal oxides alone it was hardly better than predicting no change. Barriers for electrons failed the same check (1.6 eV off, no better than no change), and oxynitrides, the interface's own dipole and the other properties are unchecked.", "properties": {"barrier for holes": {"bar": "missed, with an error in a change of 0.63 eV, where 0.5 was allowed and predicting no change gives 1.03", "least_change_taken_as_resolved": "0.65 eV"}}, "failed": {"barrier for electrons": "an error in a change of 1.63 eV, against a bar of 0.50 and 1.60 for predicting no change"}}, "known_limit": "Against 12 measured cases on GaN and SiC, ten of this method's conduction edges were within about 0.8 eV, as often high as low. MgO's was about 3 eV too low, and that of an oxide of Al and Ti 1.5 eV too high. So a change in the barrier for electrons between insulators was no better than predicting none.", "caveats": ["By our own rule, a cell is partly crystallised if its cations' strongest Bragg peak is over half a perfect crystal's. Glassy ones have 0.15 to 0.4 of it, and some lie between.", "The hybrid's gaps of these glasses can miss those of real films by about 2 eV either way. Silica's is 9.9 eV against a measured 8.9 (Afanas'ev and Stesmans, 2000), and MgO's barriers on GaN are 2.3 eV for holes and 0.1 for electrons, against a measured 1.2 and 2.8 (Supardan and colleagues, 2019)."], "against_photoemission": "This very pair wasn't compared. In the check's Al₂O₃ on 4H-SiC, the insulator's conduction edge over the channel's valence edge is 0.82 eV below one group's measured value, and the barrier for holes is 0.71 eV above one group's measured value. Nitrogen moves the valence edge, and this design may miss by another amount.", "quench_ps": 13.8, "partly_crystallised": false, "strongest_bragg_peak_of_the_cations": 0.298, "barriers_ev": {"electrons": 1.022, "holes": 1.771}, "r2scan_gap_at_one_k_point_ev": 2.025, "largest_force_left_ev_angstrom": 0.064, "structure_from_learned_potential": {"lattice_angstrom": [[9.228, 5.328, 0.0], [-9.228, 5.328, 0.0], [0.0, 0.0, 44.752]], "sites_fractional": [["Si", 0.9988, 0.4985, 0.6116], ["Si", 0.1596, 0.8326, 0.6154], ["Si", 0.0014, 0.0033, 0.6106], ["Si", 0.168, 0.3368, 0.6097], ["Si", 0.3367, 0.6692, 0.6128], ["Si", 0.3345, 0.1736, 0.6127], ["Si", 0.5058, 0.5058, 0.6112], ["Si", 0.6693, 0.8361, 0.6124], ["Si", 0.5013, 0.0043, 0.6143], ["Si", 0.6709, 0.3385, 0.6142], ["Si", 0.8334, 0.6682, 0.6106], ["Si", 0.8375, 0.1667, 0.6116], ["C", 0.1685, 0.669, 0.6002], ["C", 0.3319, 0.001, 0.601], ["C", 0.1684, 0.1706, 0.5974], ["C", 0.3365, 0.5036, 0.598], ["C", 0.5008, 0.837, 0.5994], ["C", 0.5043, 0.3374, 0.5987], ["C", 0.6687, 0.6706, 0.5974], ["C", 0.8326, 0.0008, 0.5972], ["C", 0.6686, 0.169, 0.6001], ["C", 0.8346, 0.5019, 0.5979], ["C", 0.0004, 0.8349, 0.5978], ["C", 0.0003, 0.3335, 0.597], ["Si", 0.1672, 0.6676, 0.5568], ["Si", 0.3328, 0.9996, 0.5572], ["Si", 0.167, 0.1673, 0.5556], ["Si", 0.3339, 0.5008, 0.5557], ["Si", 0.5, 0.8342, 0.5565], ["Si", 0.5011, 0.3341, 0.5563], ["Si", 0.6671, 0.6675, 0.5556], ["Si", 0.8328, 0.9999, 0.5556], ["Si", 0.6666, 0.1669, 0.5568], ["Si", 0.8331, 0.4999, 0.556], ["Si", 0.0004, 0.8334, 0.5559], ["Si", 0.9996, 0.3329, 0.5553], ["C", 0.1667, 0.5, 0.5421], ["C", 0.3333, 0.8333, 0.5421], ["C", 0.1667, 1.0, 0.5421], ["C", 0.3333, 0.3333, 0.5421], ["C", 0.5, 0.6667, 0.5421], ["C", 0.5, 0.1667, 0.5421], ["C", 0.6667, 0.5, 0.5421], ["C", 0.8333, 0.8333, 0.5421], ["C", 0.6667, 1.0, 0.5421], ["C", 0.8333, 0.3333, 0.5421], ["C", 0.0, 0.6667, 0.5421], ["C", 0.0, 0.1667, 0.5421], ["Si", 0.1667, 0.5, 0.4998], ["Si", 0.3333, 0.8333, 0.4998], ["Si", 0.1667, 1.0, 0.4998], ["Si", 0.3333, 0.3333, 0.4998], ["Si", 0.5, 0.6667, 0.4998], ["Si", 0.5, 0.1667, 0.4998], ["Si", 0.6667, 0.5, 0.4998], ["Si", 0.8333, 0.8333, 0.4998], ["Si", 0.6667, 1.0, 0.4998], ["Si", 0.8333, 0.3333, 0.4998], ["Si", 0.0, 0.6667, 0.4998], ["Si", 0.0, 0.1667, 0.4998], ["C", 0.1667, 0.6667, 0.4857], ["C", 0.3333, 0.0, 0.4857], ["C", 0.1667, 0.1667, 0.4857], ["C", 0.3333, 0.5, 0.4857], ["C", 0.5, 0.8333, 0.4857], ["C", 0.5, 0.3333, 0.4857], ["C", 0.6667, 0.6667, 0.4857], ["C", 0.8333, 0.0, 0.4857], ["C", 0.6667, 0.1667, 0.4857], ["C", 0.8333, 0.5, 0.4857], ["C", 0.0, 0.8333, 0.4857], ["C", 0.0, 0.3333, 0.4857], ["Si", 0.1667, 0.6667, 0.4436], ["Si", 0.3333, 0.0, 0.4436], ["Si", 0.1667, 0.1667, 0.4436], ["Si", 0.3333, 0.5, 0.4436], ["Si", 0.5, 0.8333, 0.4436], ["Si", 0.5, 0.3333, 0.4436], ["Si", 0.6667, 0.6667, 0.4436], ["Si", 0.8333, 0.0, 0.4436], ["Si", 0.6667, 0.1667, 0.4436], ["Si", 0.8333, 0.5, 0.4436], ["Si", 0.0, 0.8333, 0.4436], ["Si", 0.0, 0.3333, 0.4436], ["C", 1.0, 0.5, 0.4296], ["C", 0.1667, 0.8333, 0.4296], ["C", 0.0, 0.0, 0.4296], ["C", 0.1667, 0.3333, 0.4296], ["C", 0.3333, 0.6667, 0.4296], ["C", 0.3333, 0.1667, 0.4296], ["C", 0.5, 0.5, 0.4296], ["C", 0.6667, 0.8333, 0.4296], ["C", 0.5, 1.0, 0.4296], ["C", 0.6667, 0.3333, 0.4296], ["C", 0.8333, 0.6667, 0.4296], ["C", 0.8333, 0.1667, 0.4296], ["Si", 1.0, 0.5, 0.3873], ["Si", 0.1667, 0.8333, 0.3873], ["Si", 0.0, 0.0, 0.3873], ["Si", 0.1667, 0.3333, 0.3873], ["Si", 0.3333, 0.6667, 0.3873], ["Si", 0.3333, 0.1667, 0.3873], ["Si", 0.5, 0.5, 0.3873], ["Si", 0.6667, 0.8333, 0.3873], ["Si", 0.5, 1.0, 0.3873], ["Si", 0.6667, 0.3333, 0.3873], ["Si", 0.8333, 0.6667, 0.3873], ["Si", 0.8333, 0.1667, 0.3873], ["C", 0.1667, 0.6667, 0.3732], ["C", 0.3333, 0.0, 0.3732], ["C", 0.1667, 0.1667, 0.3732], ["C", 0.3333, 0.5, 0.3732], ["C", 0.5, 0.8333, 0.3732], ["C", 0.5, 0.3333, 0.3732], ["C", 0.6667, 0.6667, 0.3732], ["C", 0.8333, 0.0, 0.3732], ["C", 0.6667, 0.1667, 0.3732], ["C", 0.8333, 0.5, 0.3732], ["C", 0.0, 0.8333, 0.3732], ["C", 0.0, 0.3333, 0.3732], ["H", 0.1667, 0.6667, 0.3493], ["H", 0.3333, 0.0, 0.3493], ["H", 0.1667, 0.1667, 0.3493], ["H", 0.3333, 0.5, 0.3493], ["H", 0.5, 0.8333, 0.3493], ["H", 0.5, 0.3333, 0.3493], ["H", 0.6667, 0.6667, 0.3493], ["H", 0.8333, 0.0, 0.3493], ["H", 0.6667, 0.1667, 0.3493], ["H", 0.8333, 0.5, 0.3493], ["H", 0.0, 0.8333, 0.3493], ["H", 0.0, 0.3333, 0.3493], ["Si", 0.0024, 0.5122, 0.9992], ["Si", 0.1696, 0.8434, 0.0013], ["Si", 0.0019, 0.0121, 0.9999], ["Si", 0.1648, 0.3407, 0.9985], ["Si", 0.3354, 0.6764, 0.999], ["Si", 0.333, 0.1703, 0.9995], ["Si", 0.4996, 0.5031, 0.0008], ["Si", 0.6755, 0.8373, 0.9983], ["Si", 0.5045, 0.0013, 0.0003], ["Si", 0.6597, 0.3314, 0.9984], ["Si", 0.834, 0.6682, 0.0003], ["Si", 0.8316, 0.1712, 0.002], ["C", 0.1689, 0.6752, 0.0142], ["C", 0.3378, 0.0058, 0.0138], ["C", 0.1696, 0.1754, 0.0135], ["C", 0.3312, 0.5059, 0.0128], ["C", 0.5049, 0.8356, 0.0134], ["C", 0.4979, 0.3347, 0.0141], ["C", 0.6689, 0.6694, 0.0139], ["C", 0.8361, 0.0065, 0.0148], ["C", 0.6652, 0.1696, 0.0144], ["C", 0.8306, 0.4997, 0.0129], ["C", 0.0004, 0.8404, 0.0135], ["C", 0.0001, 0.3413, 0.0132], ["Si", 0.1672, 0.6681, 0.0563], ["Si", 0.3344, 0.001, 0.0563], ["Si", 0.1675, 0.1688, 0.056], ["Si", 0.3325, 0.501, 0.0557], ["Si", 0.5009, 0.8333, 0.0559], ["Si", 0.4996, 0.3332, 0.0562], ["Si", 0.6672, 0.6674, 0.0561], ["Si", 0.8337, 0.0007, 0.0565], ["Si", 0.6661, 0.1671, 0.0565], ["Si", 0.8325, 0.4994, 0.0558], ["Si", 0.9998, 0.8346, 0.0562], ["Si", 0.0003, 0.3351, 0.056], ["C", 0.1667, 0.5, 0.0702], ["C", 0.3333, 0.8333, 0.0702], ["C", 0.1667, 1.0, 0.0702], ["C", 0.3333, 0.3333, 0.0702], ["C", 0.5, 0.6667, 0.0702], ["C", 0.5, 0.1667, 0.0702], ["C", 0.6667, 0.5, 0.0702], ["C", 0.8333, 0.8333, 0.0702], ["C", 0.6667, 1.0, 0.0702], ["C", 0.8333, 0.3333, 0.0702], ["C", 0.0, 0.6667, 0.0702], ["C", 0.0, 0.1667, 0.0702], ["Si", 0.1667, 0.5, 0.1125], ["Si", 0.3333, 0.8333, 0.1125], ["Si", 0.1667, 1.0, 0.1125], ["Si", 0.3333, 0.3333, 0.1125], ["Si", 0.5, 0.6667, 0.1125], ["Si", 0.5, 0.1667, 0.1125], ["Si", 0.6667, 0.5, 0.1125], ["Si", 0.8333, 0.8333, 0.1125], ["Si", 0.6667, 1.0, 0.1125], ["Si", 0.8333, 0.3333, 0.1125], ["Si", 0.0, 0.6667, 0.1125], ["Si", 0.0, 0.1667, 0.1125], ["C", 0.1667, 0.6667, 0.1266], ["C", 0.3333, 0.0, 0.1266], ["C", 0.1667, 0.1667, 0.1266], ["C", 0.3333, 0.5, 0.1266], ["C", 0.5, 0.8333, 0.1266], ["C", 0.5, 0.3333, 0.1266], ["C", 0.6667, 0.6667, 0.1266], ["C", 0.8333, 0.0, 0.1266], ["C", 0.6667, 0.1667, 0.1266], ["C", 0.8333, 0.5, 0.1266], ["C", 0.0, 0.8333, 0.1266], ["C", 0.0, 0.3333, 0.1266], ["Si", 0.1667, 0.6667, 0.1688], ["Si", 0.3333, 0.0, 0.1688], ["Si", 0.1667, 0.1667, 0.1688], ["Si", 0.3333, 0.5, 0.1688], ["Si", 0.5, 0.8333, 0.1688], ["Si", 0.5, 0.3333, 0.1688], ["Si", 0.6667, 0.6667, 0.1688], ["Si", 0.8333, 0.0, 0.1688], ["Si", 0.6667, 0.1667, 0.1688], ["Si", 0.8333, 0.5, 0.1688], ["Si", 0.0, 0.8333, 0.1688], ["Si", 0.0, 0.3333, 0.1688], ["C", 1.0, 0.5, 0.1827], ["C", 0.1667, 0.8333, 0.1827], ["C", 0.0, 0.0, 0.1827], ["C", 0.1667, 0.3333, 0.1827], ["C", 0.3333, 0.6667, 0.1827], ["C", 0.3333, 0.1667, 0.1827], ["C", 0.5, 0.5, 0.1827], ["C", 0.6667, 0.8333, 0.1827], ["C", 0.5, 1.0, 0.1827], ["C", 0.6667, 0.3333, 0.1827], ["C", 0.8333, 0.6667, 0.1827], ["C", 0.8333, 0.1667, 0.1827], ["Si", 1.0, 0.5, 0.225], ["Si", 0.1667, 0.8333, 0.225], ["Si", 0.0, 0.0, 0.225], ["Si", 0.1667, 0.3333, 0.225], ["Si", 0.3333, 0.6667, 0.225], ["Si", 0.3333, 0.1667, 0.225], ["Si", 0.5, 0.5, 0.225], ["Si", 0.6667, 0.8333, 0.225], ["Si", 0.5, 1.0, 0.225], ["Si", 0.6667, 0.3333, 0.225], ["Si", 0.8333, 0.6667, 0.225], ["Si", 0.8333, 0.1667, 0.225], ["C", 0.1667, 0.6667, 0.2391], ["C", 0.3333, 0.0, 0.2391], ["C", 0.1667, 0.1667, 0.2391], ["C", 0.3333, 0.5, 0.2391], ["C", 0.5, 0.8333, 0.2391], ["C", 0.5, 0.3333, 0.2391], ["C", 0.6667, 0.6667, 0.2391], ["C", 0.8333, 0.0, 0.2391], ["C", 0.6667, 0.1667, 0.2391], ["C", 0.8333, 0.5, 0.2391], ["C", 0.0, 0.8333, 0.2391], ["C", 0.0, 0.3333, 0.2391], ["H", 0.1667, 0.6667, 0.2631], ["H", 0.3333, 0.0, 0.2631], ["H", 0.1667, 0.1667, 0.2631], ["H", 0.3333, 0.5, 0.2631], ["H", 0.5, 0.8333, 0.2631], ["H", 0.5, 0.3333, 0.2631], ["H", 0.6667, 0.6667, 0.2631], ["H", 0.8333, 0.0, 0.2631], ["H", 0.6667, 0.1667, 0.2631], ["H", 0.8333, 0.5, 0.2631], ["H", 0.0, 0.8333, 0.2631], ["H", 0.0, 0.3333, 0.2631], ["O", 0.6552, 0.5062, 0.6959], ["O", 0.4201, 0.1802, 0.8657], ["N", 0.5267, 0.9186, 0.7068], ["O", 0.3243, 0.6896, 0.962], ["Al", 0.8635, 0.3706, 0.8955], ["O", 0.6782, 0.3422, 0.6502], ["O", 0.0074, 0.3853, 0.9195], ["N", 0.0905, 0.3431, 0.8074], ["N", 0.0217, 0.3625, 0.705], ["O", 0.1758, 0.0972, 0.9036], ["O", 0.4536, 0.3299, 0.9148], ["Al", 0.3953, 0.5703, 0.7707], ["Al", 0.0113, 0.4463, 0.7811], ["O", 0.4956, 0.4951, 0.9654], ["Al", 0.0627, 0.547, 0.7154], ["N", 0.3337, 0.3855, 0.6981], ["Al", 0.975, 0.2267, 0.9404], ["Al", 0.364, 0.8008, 0.7299], ["O", 0.0443, 0.5919, 0.7555], ["Al", 0.7981, 0.774, 0.9388], ["O", 0.2835, 0.3567, 0.8602], ["Al", 0.2353, 0.0391, 0.7298], ["O", 0.9341, 0.0336, 0.7987], ["O", 0.5255, 0.1955, 0.7699], ["Al", 0.5013, 0.0808, 0.8828], ["O", 0.3833, 0.103, 0.7012], ["O", 0.4959, 0.9624, 0.8556], ["O", 0.9881, 0.4734, 0.6473], ["O", 0.1207, 0.8211, 0.8615], ["N", 0.9819, 0.7984, 0.7946], ["N", 0.2749, 0.2023, 0.7488], ["O", 0.5097, 0.5292, 0.648], ["O", 0.8651, 0.1668, 0.649], ["O", 0.8698, 0.8243, 0.6898], ["O", 0.0217, 0.0409, 0.9632], ["O", 0.222, 0.457, 0.754], ["N", 0.6725, 0.8388, 0.6514], ["Al", 0.0318, 0.7068, 0.9417], ["Al", 0.9508, 0.9669, 0.7212], ["Al", 0.5792, 0.636, 0.8302], ["O", 0.7573, 0.0109, 0.8535], ["Al", 0.5258, 0.7237, 0.9024], ["O", 0.0172, 0.9728, 0.8504], ["O", 0.7879, 0.8594, 0.7473], ["Al", 0.4881, 0.2051, 0.9378], ["N", 0.302, 0.0096, 0.8129], ["Al", 0.479, 0.4969, 0.9282], ["O", 0.5071, 0.9949, 0.6522], ["Al", 0.5113, 0.4999, 0.7161], ["Al", 0.0701, 0.7714, 0.7631], ["O", 0.1717, 0.3616, 0.6473], ["O", 0.1431, 0.3453, 0.9612], ["O", 0.6317, 0.3074, 0.9625], ["O", 0.2315, 0.6857, 0.7065], ["Al", 0.4075, 0.0036, 0.7836], ["Al", 0.4425, 0.187, 0.8272], ["Al", 0.4318, 0.3009, 0.7699], ["Al", 0.1898, 0.303, 0.7309], ["Al", 0.7843, 0.122, 0.8834], ["Al", 0.6291, 0.8372, 0.7276], ["Al", 0.7835, 0.4706, 0.8368], ["O", 0.1706, 0.5572, 0.8589], ["O", 0.8204, 0.66, 0.6475], ["O", 0.6507, 0.2833, 0.8226], ["Al", 0.2788, 0.3763, 0.8187], ["O", 0.8478, 0.0767, 0.9161], ["O", 0.5773, 0.0129, 0.7958], ["O", 0.8226, 0.1645, 0.965], ["Al", 0.0049, 0.3376, 0.6654], ["O", 0.0035, 0.1568, 0.7433], ["N", 0.9825, 0.8346, 0.9202], ["O", 0.5146, 0.993, 0.9632], ["O", 0.0593, 0.8766, 0.7337], ["Al", 0.6835, 0.9958, 0.9433], ["Al", 0.319, 0.5359, 0.8708], ["Al", 0.1042, 0.6643, 0.8779], ["O", 0.9299, 0.5777, 0.6955], ["O", 0.3933, 0.0301, 0.9173], ["Al", 0.753, 0.4182, 0.6855], ["O", 0.8495, 0.6704, 0.9633], ["Al", 0.1153, 0.9004, 0.8248], ["O", 0.1247, 0.0831, 0.7004], ["O", 0.1715, 0.8617, 0.9636], ["O", 0.3901, 0.301, 0.8085], ["O", 0.5037, 0.6832, 0.8637], ["Al", 0.5393, 0.0887, 0.6921], ["O", 0.1262, 0.8157, 0.6513], ["N", 0.3482, 0.5486, 0.9119], ["O", 0.9964, 0.0097, 0.6462], ["O", 0.5058, 0.489, 0.7555], ["O", 0.7113, 0.2435, 0.7028], ["N", 0.7059, 0.8523, 0.9611], ["Al", 0.508, 0.8348, 0.6688], ["Al", 0.8375, 0.8452, 0.7849], ["Al", 0.3242, 0.2472, 0.8855], ["O", 0.3342, 0.194, 0.6479], ["Al", 0.0273, 0.4059, 0.8391], ["O", 0.3226, 0.1501, 0.9618], ["Al", 0.062, 0.9224, 0.8848], ["O", 0.6798, 0.5506, 0.8371], ["N", 0.6989, 0.8158, 0.8148], ["Al", 0.341, 0.4916, 0.6656], ["Al", 0.1443, 0.0107, 0.9413], ["O", 0.8249, 0.0342, 0.704], ["N", 0.8523, 0.2632, 0.7671], ["Al", 0.8682, 0.2122, 0.7242], ["O", 0.5356, 0.8813, 0.9161], ["Al", 0.8478, 0.9896, 0.6665], ["Al", 0.5948, 0.9227, 0.8298], ["Al", 0.8639, 0.9601, 0.8341], ["Al", 0.1852, 0.543, 0.9348], ["N", 0.4042, 0.5629, 0.8107], ["Al", 0.2957, 0.2004, 0.6846], ["O", 0.4681, 0.7428, 0.7521], ["O", 0.0214, 0.5485, 0.9629], ["Al", 0.9723, 0.7415, 0.6747], ["O", 0.2947, 0.8946, 0.7531], ["N", 0.1769, 0.7022, 0.9161], ["O", 0.6432, 0.6607, 0.9152], ["O", 0.3596, 0.6666, 0.6511], ["N", 0.6822, 0.2072, 0.8993], ["O", 0.9366, 0.4771, 0.8159], ["Al", 0.3637, 0.856, 0.9347], ["O", 0.9042, 0.5257, 0.8735], ["Al", 0.978, 0.1919, 0.7811], ["Al", 0.6824, 0.2089, 0.7885], ["Al", 0.6873, 0.6758, 0.6726], ["O", 0.9186, 0.2852, 0.8662], ["O", 0.5677, 0.6833, 0.7019]]}, "structure_after_r2scan": {"lattice_angstrom": [[9.228, 5.328, 0.0], [-9.228, 5.328, 0.0], [0.0, 0.0, 44.752]], "sites_fractional": [["Si", 0.9981, 0.4947, 0.6118], ["Si", 0.1573, 0.8276, 0.6157], ["Si", 0.9999, 0.9994, 0.611], ["Si", 0.1666, 0.3328, 0.6099], ["Si", 0.3347, 0.6643, 0.6129], ["Si", 0.3332, 0.1689, 0.6126], ["Si", 0.5036, 0.5007, 0.6113], ["Si", 0.6677, 0.8313, 0.6126], ["Si", 0.4996, 0.9997, 0.6145], ["Si", 0.6697, 0.3339, 0.6141], ["Si", 0.8317, 0.6633, 0.6106], ["Si", 0.8358, 0.1629, 0.6116], ["C", 0.1674, 0.6654, 0.6003], ["C", 0.3305, 0.9969, 0.6012], ["C", 0.1671, 0.1667, 0.5976], ["C", 0.3349, 0.4996, 0.598], ["C", 0.4994, 0.8329, 0.5995], ["C", 0.5029, 0.3334, 0.5987], ["C", 0.667, 0.6661, 0.5975], ["C", 0.8314, 0.9971, 0.5973], ["C", 0.667, 0.1647, 0.6001], ["C", 0.834, 0.4982, 0.5979], ["C", 0.9987, 0.8313, 0.598], ["C", 0.9993, 0.3299, 0.597], ["Si", 0.167, 0.667, 0.5569], ["Si", 0.3325, 0.9988, 0.5574], ["Si", 0.1667, 0.1667, 0.5558], ["Si", 0.3336, 0.5001, 0.5558], ["Si", 0.4997, 0.8335, 0.5566], ["Si", 0.501, 0.3335, 0.5564], ["Si", 0.6669, 0.6668, 0.5557], ["Si", 0.8325, 0.9992, 0.5557], ["Si", 0.6664, 0.1661, 0.5568], ["Si", 0.8332, 0.4994, 0.5561], ["Si", 0.0001, 0.8329, 0.5561], ["Si", 0.9994, 0.3323, 0.5555], ["C", 0.1667, 0.5, 0.5421], ["C", 0.3333, 0.8333, 0.5421], ["C", 0.1667, 1.0, 0.5421], ["C", 0.3333, 0.3333, 0.5421], ["C", 0.5, 0.6667, 0.5421], ["C", 0.5, 0.1667, 0.5421], ["C", 0.6667, 0.5, 0.5421], ["C", 0.8333, 0.8333, 0.5421], ["C", 0.6667, 1.0, 0.5421], ["C", 0.8333, 0.3333, 0.5421], ["C", 0.0, 0.6667, 0.5421], ["C", 0.0, 0.1667, 0.5421], ["Si", 0.1667, 0.5, 0.4998], ["Si", 0.3333, 0.8333, 0.4998], ["Si", 0.1667, 1.0, 0.4998], ["Si", 0.3333, 0.3333, 0.4998], ["Si", 0.5, 0.6667, 0.4998], ["Si", 0.5, 0.1667, 0.4998], ["Si", 0.6667, 0.5, 0.4998], ["Si", 0.8333, 0.8333, 0.4998], ["Si", 0.6667, 1.0, 0.4998], ["Si", 0.8333, 0.3333, 0.4998], ["Si", 0.0, 0.6667, 0.4998], ["Si", 0.0, 0.1667, 0.4998], ["C", 0.1667, 0.6667, 0.4857], ["C", 0.3333, 0.0, 0.4857], ["C", 0.1667, 0.1667, 0.4857], ["C", 0.3333, 0.5, 0.4857], ["C", 0.5, 0.8333, 0.4857], ["C", 0.5, 0.3333, 0.4857], ["C", 0.6667, 0.6667, 0.4857], ["C", 0.8333, 0.0, 0.4857], ["C", 0.6667, 0.1667, 0.4857], ["C", 0.8333, 0.5, 0.4857], ["C", 0.0, 0.8333, 0.4857], ["C", 0.0, 0.3333, 0.4857], ["Si", 0.1667, 0.6667, 0.4436], ["Si", 0.3333, 0.0, 0.4436], ["Si", 0.1667, 0.1667, 0.4436], ["Si", 0.3333, 0.5, 0.4436], ["Si", 0.5, 0.8333, 0.4436], ["Si", 0.5, 0.3333, 0.4436], ["Si", 0.6667, 0.6667, 0.4436], ["Si", 0.8333, 0.0, 0.4436], ["Si", 0.6667, 0.1667, 0.4436], ["Si", 0.8333, 0.5, 0.4436], ["Si", 0.0, 0.8333, 0.4436], ["Si", 0.0, 0.3333, 0.4436], ["C", 1.0, 0.5, 0.4296], ["C", 0.1667, 0.8333, 0.4296], ["C", 0.0, 0.0, 0.4296], ["C", 0.1667, 0.3333, 0.4296], ["C", 0.3333, 0.6667, 0.4296], ["C", 0.3333, 0.1667, 0.4296], ["C", 0.5, 0.5, 0.4296], ["C", 0.6667, 0.8333, 0.4296], ["C", 0.5, 1.0, 0.4296], ["C", 0.6667, 0.3333, 0.4296], ["C", 0.8333, 0.6667, 0.4296], ["C", 0.8333, 0.1667, 0.4296], ["Si", 1.0, 0.5, 0.3873], ["Si", 0.1667, 0.8333, 0.3873], ["Si", 0.0, 0.0, 0.3873], ["Si", 0.1667, 0.3333, 0.3873], ["Si", 0.3333, 0.6667, 0.3873], ["Si", 0.3333, 0.1667, 0.3873], ["Si", 0.5, 0.5, 0.3873], ["Si", 0.6667, 0.8333, 0.3873], ["Si", 0.5, 1.0, 0.3873], ["Si", 0.6667, 0.3333, 0.3873], ["Si", 0.8333, 0.6667, 0.3873], ["Si", 0.8333, 0.1667, 0.3873], ["C", 0.1667, 0.6667, 0.3732], ["C", 0.3333, 0.0, 0.3732], ["C", 0.1667, 0.1667, 0.3732], ["C", 0.3333, 0.5, 0.3732], ["C", 0.5, 0.8333, 0.3732], ["C", 0.5, 0.3333, 0.3732], ["C", 0.6667, 0.6667, 0.3732], ["C", 0.8333, 0.0, 0.3732], ["C", 0.6667, 0.1667, 0.3732], ["C", 0.8333, 0.5, 0.3732], ["C", 0.0, 0.8333, 0.3732], ["C", 0.0, 0.3333, 0.3732], ["H", 0.1667, 0.6667, 0.3493], ["H", 0.3333, 0.0, 0.3493], ["H", 0.1667, 0.1667, 0.3493], ["H", 0.3333, 0.5, 0.3493], ["H", 0.5, 0.8333, 0.3493], ["H", 0.5, 0.3333, 0.3493], ["H", 0.6667, 0.6667, 0.3493], ["H", 0.8333, 0.0, 0.3493], ["H", 0.6667, 0.1667, 0.3493], ["H", 0.8333, 0.5, 0.3493], ["H", 0.0, 0.8333, 0.3493], ["H", 0.0, 0.3333, 0.3493], ["Si", 0.9999, 0.5061, 0.9995], ["Si", 0.1676, 0.8381, 0.0014], ["Si", 0.0005, 0.0091, 0.9998], ["Si", 0.1648, 0.3376, 0.999], ["Si", 0.3335, 0.6713, 0.9994], ["Si", 0.3314, 0.1653, 0.9997], ["Si", 0.4982, 0.4989, 0.0008], ["Si", 0.674, 0.8325, 0.9984], ["Si", 0.5032, 0.9968, 0.0004], ["Si", 0.658, 0.3268, 0.9985], ["Si", 0.8318, 0.6633, 0.0005], ["Si", 0.8301, 0.1669, 0.0018], ["C", 0.1669, 0.6707, 0.0144], ["C", 0.3362, 0.0012, 0.0138], ["C", 0.1685, 0.1716, 0.0135], ["C", 0.331, 0.5026, 0.0132], ["C", 0.5032, 0.8317, 0.0136], ["C", 0.4964, 0.331, 0.0141], ["C", 0.6671, 0.6649, 0.0141], ["C", 0.8346, 0.0029, 0.0148], ["C", 0.6643, 0.1659, 0.0144], ["C", 0.829, 0.4956, 0.0131], ["C", 0.9989, 0.8373, 0.0133], ["C", 0.9986, 0.3368, 0.0134], ["Si", 0.1669, 0.6674, 0.0563], ["Si", 0.3343, 0.0002, 0.0563], ["Si", 0.1673, 0.1681, 0.056], ["Si", 0.3325, 0.5004, 0.0558], ["Si", 0.5008, 0.8326, 0.0558], ["Si", 0.4992, 0.3324, 0.0561], ["Si", 0.6668, 0.6666, 0.0561], ["Si", 0.8336, 0.0001, 0.0564], ["Si", 0.666, 0.1665, 0.0563], ["Si", 0.8319, 0.4984, 0.0558], ["Si", 0.9994, 0.8343, 0.056], ["Si", 0.9998, 0.3342, 0.056], ["C", 0.1667, 0.5, 0.0702], ["C", 0.3333, 0.8333, 0.0702], ["C", 0.1667, 1.0, 0.0702], ["C", 0.3333, 0.3333, 0.0702], ["C", 0.5, 0.6667, 0.0702], ["C", 0.5, 0.1667, 0.0702], ["C", 0.6667, 0.5, 0.0702], ["C", 0.8333, 0.8333, 0.0702], ["C", 0.6667, 1.0, 0.0702], ["C", 0.8333, 0.3333, 0.0702], ["C", 0.0, 0.6667, 0.0702], ["C", 0.0, 0.1667, 0.0702], ["Si", 0.1667, 0.5, 0.1125], ["Si", 0.3333, 0.8333, 0.1125], ["Si", 0.1667, 1.0, 0.1125], ["Si", 0.3333, 0.3333, 0.1125], ["Si", 0.5, 0.6667, 0.1125], ["Si", 0.5, 0.1667, 0.1125], ["Si", 0.6667, 0.5, 0.1125], ["Si", 0.8333, 0.8333, 0.1125], ["Si", 0.6667, 1.0, 0.1125], ["Si", 0.8333, 0.3333, 0.1125], ["Si", 0.0, 0.6667, 0.1125], ["Si", 0.0, 0.1667, 0.1125], ["C", 0.1667, 0.6667, 0.1266], ["C", 0.3333, 0.0, 0.1266], ["C", 0.1667, 0.1667, 0.1266], ["C", 0.3333, 0.5, 0.1266], ["C", 0.5, 0.8333, 0.1266], ["C", 0.5, 0.3333, 0.1266], ["C", 0.6667, 0.6667, 0.1266], ["C", 0.8333, 0.0, 0.1266], ["C", 0.6667, 0.1667, 0.1266], ["C", 0.8333, 0.5, 0.1266], ["C", 0.0, 0.8333, 0.1266], ["C", 0.0, 0.3333, 0.1266], ["Si", 0.1667, 0.6667, 0.1688], ["Si", 0.3333, 0.0, 0.1688], ["Si", 0.1667, 0.1667, 0.1688], ["Si", 0.3333, 0.5, 0.1688], ["Si", 0.5, 0.8333, 0.1688], ["Si", 0.5, 0.3333, 0.1688], ["Si", 0.6667, 0.6667, 0.1688], ["Si", 0.8333, 0.0, 0.1688], ["Si", 0.6667, 0.1667, 0.1688], ["Si", 0.8333, 0.5, 0.1688], ["Si", 0.0, 0.8333, 0.1688], ["Si", 0.0, 0.3333, 0.1688], ["C", 1.0, 0.5, 0.1827], ["C", 0.1667, 0.8333, 0.1827], ["C", 0.0, 0.0, 0.1827], ["C", 0.1667, 0.3333, 0.1827], ["C", 0.3333, 0.6667, 0.1827], ["C", 0.3333, 0.1667, 0.1827], ["C", 0.5, 0.5, 0.1827], ["C", 0.6667, 0.8333, 0.1827], ["C", 0.5, 1.0, 0.1827], ["C", 0.6667, 0.3333, 0.1827], ["C", 0.8333, 0.6667, 0.1827], ["C", 0.8333, 0.1667, 0.1827], ["Si", 1.0, 0.5, 0.225], ["Si", 0.1667, 0.8333, 0.225], ["Si", 0.0, 0.0, 0.225], ["Si", 0.1667, 0.3333, 0.225], ["Si", 0.3333, 0.6667, 0.225], ["Si", 0.3333, 0.1667, 0.225], ["Si", 0.5, 0.5, 0.225], ["Si", 0.6667, 0.8333, 0.225], ["Si", 0.5, 1.0, 0.225], ["Si", 0.6667, 0.3333, 0.225], ["Si", 0.8333, 0.6667, 0.225], ["Si", 0.8333, 0.1667, 0.225], ["C", 0.1667, 0.6667, 0.2391], ["C", 0.3333, 0.0, 0.2391], ["C", 0.1667, 0.1667, 0.2391], ["C", 0.3333, 0.5, 0.2391], ["C", 0.5, 0.8333, 0.2391], ["C", 0.5, 0.3333, 0.2391], ["C", 0.6667, 0.6667, 0.2391], ["C", 0.8333, 0.0, 0.2391], ["C", 0.6667, 0.1667, 0.2391], ["C", 0.8333, 0.5, 0.2391], ["C", 0.0, 0.8333, 0.2391], ["C", 0.0, 0.3333, 0.2391], ["H", 0.1667, 0.6667, 0.2631], ["H", 0.3333, 0.0, 0.2631], ["H", 0.1667, 0.1667, 0.2631], ["H", 0.3333, 0.5, 0.2631], ["H", 0.5, 0.8333, 0.2631], ["H", 0.5, 0.3333, 0.2631], ["H", 0.6667, 0.6667, 0.2631], ["H", 0.8333, 0.0, 0.2631], ["H", 0.6667, 0.1667, 0.2631], ["H", 0.8333, 0.5, 0.2631], ["H", 0.0, 0.8333, 0.2631], ["H", 0.0, 0.3333, 0.2631], ["O", 0.6509, 0.4926, 0.6955], ["O", 0.421, 0.1617, 0.8664], ["N", 0.52, 0.9024, 0.7072], ["O", 0.3203, 0.6798, 0.9624], ["Al", 0.8614, 0.3465, 0.8964], ["O", 0.6775, 0.3351, 0.65], ["O", 0.0057, 0.3639, 0.9201], ["N", 0.0858, 0.3214, 0.8076], ["N", 0.012, 0.3466, 0.705], ["O", 0.1745, 0.0812, 0.9033], ["O", 0.4517, 0.3148, 0.9152], ["Al", 0.3924, 0.5507, 0.7708], ["Al", 0.0031, 0.425, 0.7816], ["O", 0.4929, 0.4889, 0.9655], ["Al", 0.055, 0.5302, 0.7156], ["N", 0.3283, 0.3703, 0.6984], ["Al", 0.9771, 0.2046, 0.9415], ["Al", 0.3578, 0.7791, 0.7302], ["O", 0.036, 0.5704, 0.7558], ["Al", 0.7936, 0.7634, 0.9388], ["O", 0.2818, 0.3377, 0.8606], ["Al", 0.2269, 0.0248, 0.7292], ["O", 0.9281, 0.0117, 0.7985], ["O", 0.5181, 0.1699, 0.7709], ["Al", 0.4995, 0.0602, 0.8838], ["O", 0.3741, 0.0849, 0.7012], ["O", 0.4947, 0.9412, 0.8568], ["O", 0.9889, 0.4685, 0.6475], ["O", 0.1117, 0.7966, 0.8619], ["N", 0.9765, 0.7766, 0.7946], ["N", 0.2698, 0.1844, 0.7496], ["O", 0.5062, 0.5218, 0.6482], ["O", 0.8617, 0.16, 0.649], ["O", 0.8652, 0.81, 0.6901], ["O", 0.0229, 0.0432, 0.9626], ["O", 0.2196, 0.4386, 0.7543], ["N", 0.6699, 0.8303, 0.6516], ["Al", 0.0275, 0.6937, 0.9419], ["Al", 0.9443, 0.9495, 0.7212], ["Al", 0.5755, 0.6129, 0.8303], ["O", 0.753, 0.9828, 0.8546], ["Al", 0.5205, 0.7085, 0.9022], ["O", 0.0142, 0.9527, 0.8503], ["O", 0.7826, 0.842, 0.7473], ["Al", 0.4825, 0.1883, 0.9388], ["N", 0.2964, 0.9864, 0.8138], ["Al", 0.477, 0.4827, 0.9282], ["O", 0.5043, 0.9864, 0.6524], ["Al", 0.5075, 0.483, 0.7162], ["Al", 0.0687, 0.754, 0.7631], ["O", 0.1701, 0.3559, 0.6475], ["O", 0.1446, 0.3419, 0.9618], ["O", 0.6272, 0.2977, 0.9627], ["O", 0.2257, 0.6647, 0.7067], ["Al", 0.4005, 0.9777, 0.7844], ["Al", 0.4386, 0.1639, 0.8277], ["Al", 0.4284, 0.2797, 0.7703], ["Al", 0.1877, 0.2858, 0.7316], ["Al", 0.7831, 0.0986, 0.8837], ["Al", 0.6237, 0.8199, 0.7277], ["Al", 0.7782, 0.4463, 0.8377], ["O", 0.1648, 0.5351, 0.8595], ["O", 0.817, 0.6517, 0.6475], ["O", 0.6472, 0.26, 0.8231], ["Al", 0.2747, 0.3543, 0.8187], ["O", 0.8478, 0.0574, 0.9165], ["O", 0.5702, 0.9872, 0.7969], ["O", 0.8218, 0.1557, 0.9648], ["Al", 0.0016, 0.3301, 0.6653], ["O", 0.0007, 0.1398, 0.7433], ["N", 0.979, 0.8227, 0.9206], ["O", 0.5123, 0.9856, 0.9633], ["O", 0.0562, 0.8602, 0.7337], ["Al", 0.6801, 0.9872, 0.9429], ["Al", 0.3147, 0.5159, 0.8711], ["Al", 0.0975, 0.6413, 0.8785], ["O", 0.9243, 0.5642, 0.6958], ["O", 0.3885, 0.014, 0.9178], ["Al", 0.7471, 0.4032, 0.6858], ["O", 0.8447, 0.6609, 0.9637], ["Al", 0.1086, 0.8763, 0.825], ["O", 0.1196, 0.0692, 0.7006], ["O", 0.1671, 0.8517, 0.9636], ["O", 0.3871, 0.2788, 0.8091], ["O", 0.4987, 0.6642, 0.8635], ["Al", 0.5318, 0.0733, 0.6928], ["O", 0.1214, 0.8065, 0.6515], ["N", 0.3448, 0.5331, 0.9121], ["O", 0.9929, 0.0036, 0.6466], ["O", 0.5035, 0.4685, 0.7556], ["O", 0.701, 0.2289, 0.7032], ["N", 0.7042, 0.8444, 0.9613], ["Al", 0.5051, 0.8255, 0.6687], ["Al", 0.8323, 0.8229, 0.7848], ["Al", 0.3249, 0.2299, 0.8856], ["O", 0.3327, 0.1868, 0.6479], ["Al", 0.0231, 0.3835, 0.8394], ["O", 0.3183, 0.1394, 0.9622], ["Al", 0.0595, 0.9044, 0.8849], ["O", 0.6737, 0.5259, 0.8383], ["N", 0.6948, 0.7925, 0.8149], ["Al", 0.3383, 0.483, 0.6665], ["Al", 0.1399, 0.9983, 0.9413], ["O", 0.819, 0.0194, 0.7042], ["N", 0.8463, 0.2408, 0.7676], ["Al", 0.8648, 0.195, 0.7248], ["O", 0.5289, 0.864, 0.9167], ["Al", 0.8437, 0.9821, 0.6665], ["Al", 0.5897, 0.8957, 0.8309], ["Al", 0.8597, 0.9367, 0.834], ["Al", 0.1802, 0.5238, 0.9356], ["N", 0.4005, 0.5411, 0.8107], ["Al", 0.2896, 0.186, 0.6843], ["O", 0.4642, 0.7232, 0.7521], ["O", 0.0167, 0.5373, 0.9632], ["Al", 0.9675, 0.7278, 0.6749], ["O", 0.2856, 0.8644, 0.7548], ["N", 0.1714, 0.6846, 0.9166], ["O", 0.64, 0.6483, 0.9153], ["O", 0.3573, 0.6591, 0.6512], ["N", 0.681, 0.1816, 0.9005], ["O", 0.9319, 0.4558, 0.8167], ["Al", 0.3581, 0.8392, 0.9352], ["O", 0.8973, 0.5004, 0.8745], ["Al", 0.9745, 0.1712, 0.7813], ["Al", 0.6759, 0.183, 0.7891], ["Al", 0.6826, 0.6637, 0.6724], ["O", 0.9149, 0.2621, 0.8665], ["O", 0.5622, 0.667, 0.7019]]}, "definitions": "The barrier for holes is the channel's valence edge less the insulator's, and that for electrons is the insulator's conduction edge less the channel's. By our own rule, the glass's valence edge passes over one filled level for every 20 anions, which in oxides usually puts it 0.2 to 0.7 eV under the highest, and with nitrogen can put it further. Its conduction edge passes over up to as many empty levels that are spread over fewer than ten atoms.", "run_times": ["r²SCAN and HSE06 on the channel's crystal (8 atoms): 8 s on 16 vCPUs (Intel Xeon).", "melt, quench and vibrations of the glass with PET-MAD, 6 runs (130 atoms): 1,934 to 3,005 s each on 4 vCPUs (AMD EPYC).", "r²SCAN relaxation of the glass in the DFT code, 6 runs (130 atoms): 76 to 394 s each on 16 vCPUs (AMD EPYC, Intel Xeon).", "levels of the glass in the DFT code, once with HSE06 and twice with dielectric-dependent PBE0, 6 runs (130 atoms): 138 to 437 s each on 16 vCPUs (AMD EPYC, Intel Xeon).", "melt and quench of the insulator on the channel with PET-MAD, 10 runs (297 atoms): 1,316 to 2,734 s each on 16 vCPUs (AMD EPYC).", "r²SCAN relaxation of the stack in the DFT code, 10 runs (393 atoms): 137 to 563 s each on 16 vCPUs (AMD EPYC, Intel Xeon)."]}